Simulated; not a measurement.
{"property": "binding of a point defect to a dislocation", "host": "SiC", "host_structure": "4H", "dislocation": "basal 90° Shockley partial", "burgers_vector": "1/3⟨1-100⟩, 1.78 Å long", "line": "⟨11-20⟩", "glide_plane": "(0001)", "core": "Si core", "form": "glide set, with the double-period reconstruction", "defect": "interstitial Al", "series": ["Interstitials at the basal 90° Shockley partial (Si core; double period) in 4H-SiC, by defect", "Interstitial Al at the dislocations of 4H-SiC, by dislocation"], "definition": "The defect's energy in the perfect crystal less that at its best place found at the core, each over the same cell without it, so that a positive value means attraction. The defect is defined by the atoms added and removed, and may take any shape. The main value has the Fermi level at the middle of each method's own gap, and on each side the charge that HSE06 makes stable there, among those found. The cores' own bands keep their filling.", "cell": "A periodic cell of 896 atoms, 12.3 Å long along the line, has two straight dislocations of opposite sign, joined by a ribbon of single Shockley stacking fault. Each lies 19 Å from the nearest other, and the cell was strained to cancel its mean stress, except along the line. The two cores are chemically unlike. One dislocation takes the defect.", "method": "Plane-wave PAW DFT in our DFT code, at 0 K, with no vibrations or spin–orbit coupling. Every run has a cutoff of 330 eV (the middle of its fade, and below the program's default for many elements) and Gaussian smearing of 0.01 eV. r²SCAN relaxed the structures, at its own lattice. The values in HSE06 and a dielectric-dependent r²SCAN hybrid (15.1% exact exchange, which is 1/ε∞ in r²SCAN) are single points on those. Each supercell's energy follows our DFT code's search for lower electronic states, magnetic ones included. The reference is a perfect supercell of 896 atoms with the same length along the line. Forces are under 0.02 eV/Å, at the k-point (¼, ¼, ¼). Charged cells have Kumagai and Oba's correction, with r²SCAN's static permittivity (a mean of 10.0), and the two cells are aligned by the potential at the atoms farthest from the cores. A charge counts only where our own test finds its carriers bound to the defect, and not spread through the cell or along a core. A carrier that only a hybrid's own relaxation would trap is missed.", "search": "At the core the learned potential PET-MAD made 96 relaxations, from unlike hollows and other places and from random leaps. At each charge of the main search another learned potential relaxed 76 starts. In 320 more in all, the interstitial had changed places with a near atom. DFT relaxed 39 structures: the lowest of those, and at other charges its own lowest and some with a bond opened. The perfect crystal was searched likewise, with 18 in DFT.", "known_errors": "This kind of calculation missed its small check against measurements. In Si, r²SCAN binds neutral O 44% and neutral B 90% more strongly than measured, and neutral Au 53% more weakly, though measurements average over sites. A weaker check of sites, mostly against images of nitride alloys, passed with 9 of 10: in eight cases in GaN, AlN and diamond (four from one experiment) r²SCAN puts the solute on the observed side of the core, as its size alone would, and in GaN it picks the dislocation that gathers more Al, but not the one that gathers more Mg. Binding energies in other hosts, and the charge levels, are unchecked. In 15 repeats, a cell with 1.8 times the atoms changed r²SCAN's binding by 0.025 eV (3%) on average, and by up to 0.08 eV (20%) for a charged dopant in GaAs. In 5, a longer line changed it by 0.016 eV (1%) on average. In 29 random cases, two searches from different seeds, one twice as wide and neither with exchanges of atoms, gave main values within 0.05 eV in 25. For a vacancy and an interstitial in SiC they differed by 0.6 and 0.7 eV (19 and 66%). In 6 cases the energy at some charge differed by over 0.1 eV, so the other charges and the levels are less sure. On 67 bindings in 14 semiconductors, r²SCAN in VASP differed by 0.024 eV (2%) on average, and at most by 0.18 eV (43%), for Cu in InP. That leaves out five in which VASP ended in another spin state, and those in which it gave no value. In 58 tests of r²SCAN, PBEsol and RPBE on small cells, these settings gave forces within 0.5% of those at 600 eV with the default cores.", "charge": {"at_the_core": 1, "in_the_perfect_crystal": 3}, "binding_energy_eV": {"r²SCAN": 2.09, "HSE06": 1.77, "dielectric-dependent r²SCAN hybrid": 1.95}, "agreement": "All find attraction. They span 0.32 eV, or 17% of their mean size.", "by_charge": {"+3": {"r²SCAN at the core": "4 C + 4 Si at 1.99–2.45 Å, 0.0 μB", "r²SCAN in the perfect crystal": "4 C at 1.89 Å, 0.0 μB", "binding_eV": {"r²SCAN": 1.02, "HSE06": 0.98}}, "+2": {"r²SCAN at the core": "4 C + 4 Si at 2.01–2.41 Å, 1.0 μB", "r²SCAN in the perfect crystal": "4 C + 3 Si at 1.89–2.35 Å, 1.0 μB", "binding_eV": {"r²SCAN": 1.7}}, "+1": {"r²SCAN at the core": "4 C + 1 Si at 1.93–2.37 Å, 0.0 μB", "r²SCAN in the perfect crystal": "4 C + 1 Si at 1.89–2.36 Å, 0.0 μB", "binding_eV": {"r²SCAN": 3.01, "HSE06": 2.98}}, "0": {"r²SCAN at the core": "4 C + 1 Si at 1.98–2.38 Å, 1.0 μB", "r²SCAN in the perfect crystal": "4 C + 1 Si at 1.89–2.36 Å, 1.0 μB", "binding_eV": {"r²SCAN": 3.92, "HSE06": 3.9}}, "−1": {"r²SCAN at the core": "4 C at 1.98–2.05 Å, 0.0 μB", "r²SCAN in the perfect crystal": "leaves electrons in a band"}, "−3": {"r²SCAN at the core": "leaves electrons in a band", "r²SCAN in the perfect crystal": "not calculated"}}, "charge_levels": {"about": "Transitions between the charges that count, in eV above the perfect crystal's valence edge, so with no shallow, hydrogen-like ones. HSE06 has only the charges that r²SCAN makes stable in or near its gap, at the core or in the crystal. The core's are given only within the window in which the clean core stays neutral, as judged by the clean array's bands and by opening a bond to trap two carriers.", "r²SCAN": {"crystal's_gap": 2.61, "in_the_perfect_crystal": {"+3/+1": 1.76}, "window": [0.48, 2.4], "at_the_core": {"+3/+1": 0.77, "+1/0": 1.71, "0/−1": 1.96}, "binding_eV_with_the_Fermi_level_at_the_window's_ends": [1.02, 4.14]}, "HSE06": {"crystal's_gap": 3.14, "in_the_perfect_crystal": {"+3/+1": 2.18, "+1/0": 3.12}, "window": [0.6, 2.91], "at_the_core": {"+3/+1": 1.18, "+1/0": 2.2, "0/−1": 2.32}, "binding_eV_with_the_Fermi_level_at_the_window's_ends": [0.98, 4.28]}}, "by_place": {"about": "r²SCAN's binding at each unlike place that it relaxed, with the charge +1 there and in the perfect crystal.", "columns": ["x from the core's middle (Å)", "y", "the clean site's volume (% over the crystal's)", "nearest atoms", "binding (eV)"], "rows": [[0.3, -2.3, 5.9, "4 C + 1 Si at 1.93–2.37 Å", 3.01], [-0.8, 3.1, -1.2, "4 C at 1.93–2.07 Å", 2.61], [1.5, -1.2, 6.9, "2 C + 2 Si at 1.87–2.31 Å", 2.04], [-2.6, 0.6, 3.5, "3 C + 1 Si at 1.92–2.29 Å", 1.94], [0.9, -2.0, 6.7, "4 C at 1.87–2.17 Å", 1.91], [-0.7, -0.5, 9.3, "2 C + 3 Si at 1.98–2.34 Å", 1.88], [0.7, 1.3, 5.0, "4 C + 4 Si at 1.97–2.46 Å", 1.82], [-1.3, -0.6, 6.8, "4 C + 5 Si at 2.01–2.51 Å", 1.56], [1.6, -0.5, 7.6, "4 C + 2 Si at 1.97–2.36 Å", 1.25]]}, "structures_in_r²SCAN": {"about": "Of the main states. Atoms are given in Å from the guest, with z along the line, and at the core y normal to (0001). The crystal's nearest neighbours are 1.89 Å apart. An interstitial's clean site is the six nearest atoms of the clean cell. A Löwdin charge depends on its basis, and suits only a comparison of the two places.", "clean_core": {"period_ang": 6.16, "in_6.16_ang_of_line": {"rings_of_3_4_5_or_7_atoms": {"5": 4, "7": 8}, "atoms_without_their_four_usual_neighbours": {"Si bonded to 3 C and 1 Si": 4}}, "shortest_and_longest_bonds_ang": {"Si–C": [1.83, 2.04], "Si–Si": [2.33, 2.33]}, "least_and_greatest_bond_angle_deg": [94, 134]}, "at_the_core": {"ang_from_the_core's_middle": 2.3, "side": "away from the extra half-plane (stretched)", "clean_site's_Voronoi_volume_percent_over_the_crystal's": 5.9, "electron's_potential_energy_at_the_clean_site_over_the_far_atoms'_eV": -0.25, "nearest_atoms": "4 C + 1 Si at 1.93–2.37 Å", "host_atoms_that_moved_over_0.3_bonds": 3, "Lowdin_charge_e": 0.84, "moment_added_to_the_cell_muB": 0.0, "charge_correction_eV": 0.06, "atoms": ["Al 0.00 0.00 0.00", "C 1.87 -0.42 0.23", "C -1.33 -0.37 -1.39", "C 0.57 2.02 -0.28", "C -1.26 -0.08 1.76", "Si -0.80 2.06 0.85", "C -0.22 -2.80 0.22", "Si 1.67 -2.27 0.23", "Si -1.21 -2.25 -1.34", "Si -0.45 0.29 -2.86", "Si 2.66 0.30 -1.32", "Si -1.17 -2.17 1.75", "Si 2.65 0.28 1.77", "C 1.55 -0.22 -2.84"]}, "in_the_perfect_crystal": {"nearest_atoms": "4 C at 1.89 Å", "host_atoms_that_moved_over_0.3_bonds": 0, "Lowdin_charge_e": 0.89, "moment_added_to_the_cell_muB": 0.0, "charge_correction_eV": 0.64, "atoms": ["Al 0.00 0.00 0.00", "C -0.89 0.63 -1.54", "C 0.00 -1.89 0.00", "C -0.89 0.63 1.54", "C 1.78 0.63 0.00", "Si 0.97 1.38 -1.67", "Si 0.97 1.38 1.67", "Si -0.97 -1.39 -1.67", "Si -0.97 -1.39 1.67", "Si -1.94 1.38 0.00", "Si 1.94 -1.39 0.00"]}}, "run_times": ["r²SCAN relaxation of the host alone in the dipole's cell, with a search for lower electronic states, in our DFT code (896 atoms): 516 s on 32 vCPUs (AMD EPYC).", "a search of a defect's sites and shapes, with the learned potential PET-MAD, 2 runs (896 atoms): 479 to 646 s each on 16 vCPUs (AMD EPYC, Intel Xeon).", "r²SCAN relaxation of the defect in the dipole's cell, with a search for lower electronic states, in our DFT code, 39 runs (897 atoms): 531 to 3,719 s each on 32 vCPUs (AMD EPYC, Intel Xeon).", "relaxations with a learned potential, and not DFT, 19 runs (897 atoms): 16 to 49 s each on one shared H100.", "r²SCAN relaxation of the host after the guest has left, in the dipole's cell, with a search for lower electronic states, in our DFT code, 3 runs (896 atoms): 1,194 to 8,767 s each on 32 vCPUs (AMD EPYC, Intel Xeon).", "HSE06 single point of the defect in the dipole's cell, with a search for lower electronic states, in our DFT code, 2 runs (897 atoms): 61 to 62 s each on one H100.", "HSE06 single point of the host alone in the dipole's cell, with a search for lower electronic states, in our DFT code (896 atoms): 58 s on one H200.", "HSE06 single point of the defect in the dipole's cell, with a search for lower electronic states, in our DFT code, 2 runs (897 atoms): 57 to 69 s each on one H200.", "r²SCAN relaxation of carriers that the clean core traps, in the dipole's cell, with a search for lower electronic states, in our DFT code, 2 runs (896 atoms): 600 to 648 s each on 32 vCPUs (AMD EPYC).", "HSE06 single point of carriers that the clean core traps, in the dipole's cell, with a search for lower electronic states, in our DFT code (896 atoms): 62 s on one H200.", "dielectric-dependent r²SCAN hybrid single point of the defect in the dipole's cell, with a search for lower electronic states, in our DFT code (897 atoms): 87 s on one H200.", "dielectric-dependent r²SCAN hybrid single point of the host alone in the dipole's cell, with a search for lower electronic states, in our DFT code (896 atoms): 86 s on one H100.", "r²SCAN relaxation of the host alone in the perfect supercell, with a search for lower electronic states, in our DFT code (896 atoms): 455 s on 32 vCPUs (AMD EPYC).", "r²SCAN relaxation of the defect in the perfect supercell, with a search for lower electronic states, in our DFT code, 18 runs (897 atoms): 517 to 3,023 s each on 32 vCPUs (AMD EPYC).", "HSE06 single point of the defect in the perfect supercell, with a search for lower electronic states, in our DFT code (897 atoms): 58 s on one H200.", "HSE06 single point of the host alone in the perfect supercell, with a search for lower electronic states, in our DFT code (896 atoms): 61 s on one H200.", "HSE06 single point of the defect in the perfect supercell, with a search for lower electronic states, in our DFT code, 2 runs (897 atoms): 64 to 72 s each on one H100.", "dielectric-dependent r²SCAN hybrid single point of the defect in the perfect supercell, with a search for lower electronic states, in our DFT code (897 atoms): 85 s on one H200.", "dielectric-dependent r²SCAN hybrid single point of the host alone in the perfect supercell, with a search for lower electronic states, in our DFT code (896 atoms): 88 s on one H100."]}